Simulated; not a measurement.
{"formula": "Nb4VSi3", "space_group": "I4/mcm", "property": "plasma frequency and Fermi velocity", "method": {"name": "r²SCAN", "program": "The DFT code and BoltzTraP2 26.3.1", "known_error": "In our tests on 28 metals, its plasma frequencies missed the measured ones by 13% in the median and were mostly too high, most of all in the magnets Fe and FeSn, at 1.7 and 2.6 times the measured."}, "notes": ["BoltzTraP2 interpolated the bands from 560 irreducible k-points. The sums over the Fermi surface are at 300 K, without spin–orbit coupling. The plasma frequency is Drude's, unscreened. All electrons are taken to have one mean free path λ, which isn't calculated. Correlations that make electrons heavier are left out.", "These are the figures of the magnetic order that is given, and can change much with that order."], "caution": "The crystal's structure or ground state is in some doubt; see the notes after the results.", "values": {"plasma_frequency_eV": 2.52, "rms_fermi_velocity_1e5_m_per_s": 3.09, "resistivity_times_mean_free_path_1e-16_ohm_m2": 26.1, "lowest_plasma_frequency_eV": 2.51, "highest_plasma_frequency_eV": 2.53, "resistivity_times_mean_free_path_along_best_axis_1e-16_ohm_m2": 25.2, "resistivity_times_mean_free_path_along_worst_axis_1e-16_ohm_m2": 26.5}, "structure": {"cell": {"a": 9.955, "c": 4.945}, "sites": [["Nb", "16k", 0.0791, 0.2202, 0], ["V", "4b", 0, 0.5, 0.25], ["Si", "4a", 0, 0, 0.25], ["Si", "8h", 0.1567, 0.6567, 0]], "relaxed_in": "r²SCAN", "starting_structure": "a calculated one from the Alexandria database"}, "ground_state": {"method": "r²SCAN", "program": "dft", "energy_above_hull_meV_per_atom": 10, "magnetic_order": "antiferromagnetic", "kind_of_order_is_decided_in_this_method": false}, "notes_on_the_results": {"notes": ["The plasma frequency is 2.51 eV in the ab plane and 2.53 along c, with a root mean square of 2.52. On their own k-mesh, these sums have 0.39 states per eV and atom at the Fermi level.", "The resistivity times λ is 26.5 × 10⁻¹⁶ Ω m² in the ab plane and 25.2 along c, with a harmonic mean of 26.1.", "The remaining notes are on the crystal's structure and ground state.", "The magnetic order is undecided, since the lowest states are too close to rank with confidence. Only some starts reach its moments, and DFT often gives such a metal moments that the real one lacks, so this one's may not be real."]}, "run_times": {"this_property": ["r²SCAN single point with band energies, 7 runs (16 atoms, 360 k-points, spin-polarised): from 33 s (bands at 42 k-points) to 1.7 min (bands at 560 k-points) on 16 vCPUs (AMD EPYC), summing to 9.2 min.", "BoltzTraP2, band interpolation and Boltzmann transport, 4 runs (16 atoms, 18 bands): from 4 s (42 irreducible k-points) to 5 s (560 irreducible k-points) on 4 vCPUs (AMD EPYC), summing to 17 s.", "Together these used 2.5 vCPU-hours."]}}